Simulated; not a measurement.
{"formula": "Y3CrC3", "space_group": "Cmcm", "property": "magnetic ordering temperature, exchange couplings and magnons", "method": {"name": "r²SCAN linear response, with a classical Monte Carlo", "program": "The DFT code and UppASD 6.0.2"}, "notes": ["The spins are turned slightly, with all the electrons free to relax, and the energy is mapped on E = −Σ J e·e over pairs of unit vectors, so a positive J favours parallel spins.", "The Curie–Weiss temperature is much rougher than an ordering temperature, and can have the wrong sign where couplings compete.", "A coupling's neighbours are the number of such pairs that an atom of its first site has, on average.", "An element's sites are numbered as they come in the structure."], "caution": "Some of these results are doubtful; see the notes after them.", "values": {"curie_temperature_K": 63, "mean_field_temperature_K": 81, "curie_weiss_temperature_K": 80, "model_keeps_the_order": true, "magnon_bandwidth_meV": 243, "spin_wave_stiffness_meV_Å2": 684, "exchange_stiffness_pJ_per_m": 1.4, "mean_spins_with_what_they_induce_μB": {"Y1": 0.31, "Y2": 0.14}, "chief_couplings": [{"pair": "Y1–Y2", "distance_Å": 3.35, "neighbours": 2, "J_meV": 2.78}, {"pair": "Y1–Y2", "distance_Å": 3.43, "neighbours": 2, "J_meV": 0.65}, {"pair": "Y1–Y2", "distance_Å": 3.56, "neighbours": 4, "J_meV": 0.56}, {"pair": "Y1–Y2", "distance_Å": 6.11, "neighbours": 4, "J_meV": 1.28}, {"pair": "Y1–Y1", "distance_Å": 3.43, "neighbours": 2, "J_meV": 3.14}, {"pair": "Y1–Y1", "distance_Å": 5.1, "neighbours": 2, "J_meV": 2.38}, {"pair": "Y2–Y2", "distance_Å": 3.55, "neighbours": 2, "J_meV": 0.52}, {"pair": "Y2–Y2", "distance_Å": 3.6, "neighbours": 1, "J_meV": 1.86}, {"pair": "Y2–Y2", "distance_Å": 5.1, "neighbours": 2, "J_meV": 1.13}]}, "structure": {"cell": {"a": 8.557, "b": 10.415, "c": 5.104}, "sites": [["Y", "4c", 0, 0.1099, 0.25], ["Y", "8g", 0.2104, 0.3816, 0.25], ["Cr", "4c", 0, 0.6973, 0.25], ["C", "4c", 0, 0.8737, 0.25], ["C", "8g", 0.195, 0.6252, 0.25]], "relaxed_in": "r²SCAN", "starting_structure": "a calculated one, made by putting other elements into a structure from the Materials Project or the Crystallography Open Database and relaxing it with the learned potential PET-OMat"}, "ground_state": {"method": "r²SCAN", "program": "dft", "energy_above_hull_meV_per_atom": 0, "magnetic_order": "ferromagnetic"}, "notes_on_the_results": {"notes": ["No d or f shell in it has a moment of over 0.25 μB, so the model takes the atoms with the largest moments for its spins. Such moments needn't act as rigid spins, so its temperatures may be far off.", "In this calculation it is a metal.", "All of one atom's couplings add up to: Y1 +28.0, Y2 +14.6 meV. The model fades them out between 12 and 24 Å, and each sum is of the faded ones, though the chief couplings are given whole.", "In the model this order is stable against every small turn, so no spiral, canting or other order lies lower.", "Moments this small change their size as they turn, which the model leaves out, so the temperatures may be wrong by a factor of two or more.", "The magnons are from linear spin-wave theory without anisotropy. Their stiffness is the geometric mean of three principal values that run from 470 to 1400 meV Å². The higher magnons would be broadened by the electrons' spin flips. The model holds these small moments at a fixed size, so its magnons may be far off.", "The response is on a k-mesh of 432 points, with a smearing of 0.1 eV.", "A metal's distant couplings converge slowly. In our test on 142 metals of up to 16 atoms, by the force theorem, a k-mesh 1.5 times as fine, with the couplings faded out by 36 Å, changed the mean-field temperature by a median 1%. It changed those stiffnesses and magnon speeds that we would give as values by a median 3%, and one in ten by over 14%, and it reversed the order's stability against small turns in 9 of the metals.", "The remaining notes are on the crystal's structure and ground state.", "DFT often gives a metal weak moments that the real one lacks, so this one's may not be real."]}, "run_times": {"this_property": ["r²SCAN single point (14 atoms, 64 k-points, spin-polarised, light settings): 14 s on 4 vCPUs (AMD EPYC).", "r²SCAN single point with exchange couplings (14 atoms, 432 k-points, spin-polarised): 17 min on 16 vCPUs (Intel Xeon).", "UppASD, classical Heisenberg Monte Carlo temperature scan with the model's ground state and spin waves (6 spins and 4,590 couplings per cell, supercells of some thousands of spins): 6.9 min on 2 vCPUs (AMD EPYC).", "Together these used 4.9 vCPU-hours."]}}